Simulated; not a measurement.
{"formula": "Sc6RhCu2", "space_group": "Immm", "property": "Bader charges", "method": {"name": "r²SCAN, with Bader's analysis of the density", "program": "our DFT code", "known_error": "In our tests on over 100 crystals, our DFT code's and VASP's mean charges of an element differed by 0.01 e in the median, and by about 0.3 e at most, in perchlorates, where our DFT code's match a calculation with all the electrons."}, "notes": ["Sites are numbered by element in the order of the structure's list, and are given only where an element's atoms differ by 0.05 e or more.", "A Bader charge is not an oxidation state: in a salt it's usually smaller, and in an alloy it also counts how the atoms share the space.", "Our own script averages the atoms' charges, and gives any maximum of the density on a bond between two like atoms of a non-metal or metalloid to those atoms.", "Electrons between the atoms, as in an electride, count as an atom's unless the density has a maximum there."], "values": {"mean_charges_e": {"Sc": 1.2, "Rh": -3.12, "Cu": -1.77}, "charges_of_unlike_sites_e": {"Sc1": 1.23, "Sc2": 1.24, "Sc3": 1.15, "Rh1": -2.99, "Rh2": -3.25, "Cu1": -1.81, "Cu2": -1.73}, "mean_basin_volumes_Å3": {"Sc": 14.3, "Rh": 36.7, "Cu": 24.2}, "electrons_outside_the_atoms_per_formula_unit": 0.56}, "structure": {"cell": {"a": 8.687, "b": 8.803, "c": 9.177}, "sites": [["Sc", "8l", 0, 0.1793, 0.2589], ["Sc", "8m", 0.3265, 0, 0.2832], ["Sc", "8n", 0.2578, 0.1923, 0], ["Rh", "2a", 0, 0, 0], ["Rh", "2b", 0, 0.5, 0.5], ["Cu", "4f", 0.3706, 0.5, 0], ["Cu", "4g", 0, 0.3585, 0]], "relaxed_in": "r²SCAN", "starting_structure": "a calculated one from the Alexandria database"}, "ground_state": {"method": "r²SCAN", "program": "our DFT code", "energy_above_hull_meV_per_atom": 37, "magnetic_order": "none"}, "notes_on_the_results": {"notes": ["The density has maxima away from the nuclei, whose 0.56 electrons per formula unit belong to no atom.", "The basins leave out 3% of the cell, where the density is under 0.001 electrons per bohr³ or belongs to no atom."]}, "run_times": {"this_property": ["Our DFT code, r²SCAN single point with Bader charges (18 atoms, 256 k-points): 24 s on 16 vCPUs (AMD EPYC)."]}}